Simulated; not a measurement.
{"formula": "Sc12Ir3Br16", "space_group": "P-1", "property": "Mössbauer parameters", "of": {"nucleus": "193Ir"}, "method": {"name": "r²SCAN+rVV10", "program": "dft", "known_error": "These runs use the DFT code's usual PAW data, as the ground state did."}, "notes": ["The hyperfine field rests on the calculated magnetic order, leaves out its orbital and dipolar parts, which can be as large, and isn't given as a value. It has hardly been tested at this nucleus, and may be several times off.", "Spin–orbit coupling is left out, which can move the gradients at and beside Ir. In our tests it moved some heavy elements' by next to nothing, and Bi's in Bi₂Se₃ by over half.", "The gradients are those of the magnetic state, whose order, uneven filling of the orbitals or slight distortion can give a site a gradient or an asymmetry that the structure's symmetry forbids.", "The remaining notes are on the crystal's structure and ground state.", "The ground state's band edges weren't searched for again with spin–orbit coupling, so its gap with that may be too wide. The ground state's two gaps alone don't show whether spin–orbit coupling has inverted the bands.", "Without a U, r²SCAN+rVV10 can turn an insulating oxide or halide with moments into a metal.", "r²SCAN+rVV10 can give a metal moments that are too large, or that the real one lacks, and can choose the wrong order."], "caution": "The crystal's structure or ground state is in some doubt; see the notes after the results.", "values": {"sites": {"Ir1": {"isomer_shift_mm_per_s": 1.67, "quadrupole_splitting_mm_per_s": 2.29, "Vzz_1e21_V_per_m2": 13.7, "asymmetry": 0.74, "Vzz_axis": "along a (towards a neighbouring Ir)", "contact_hyperfine_field_T": null}, "Ir2": {"isomer_shift_mm_per_s": 2.22, "quadrupole_splitting_mm_per_s": -3.54, "Vzz_1e21_V_per_m2": -22.7, "asymmetry": 0.25, "Vzz_axis": "at 51° to its shortest bond (to Sc)", "contact_hyperfine_field_T": null}}, "mean_isomer_shift_mm_per_s": 2.04}, "structure": {"cell": {"a": 8.873, "b": 10.497, "c": 11.184, "alpha": 116.48, "beta": 102.13, "gamma": 101.84}, "sites": [["Sc", "2i", 0.0771, 0.7451, 0.844], ["Sc", "2i", 0.1379, 0.0367, 0.811], ["Sc", "2i", 0.2247, 0.9637, 0.1893], ["Sc", "2i", 0.286, 0.2564, 0.1561], ["Sc", "2i", 0.3947, 0.8401, 0.7477], ["Sc", "2i", 0.4546, 0.7902, 0.0236], ["Ir", "1a", 0, 0, 0], ["Ir", "2i", 0.3405, 0.0004, 0.999], ["Br", "2i", 0.0637, 0.7441, 0.5947], ["Br", "2i", 0.0771, 0.914, 0.3552], ["Br", "2i", 0.1621, 0.6569, 0.0369], ["Br", "2i", 0.1989, 0.4963, 0.296], ["Br", "2i", 0.3107, 0.3429, 0.9571], ["Br", "2i", 0.331, 0.569, 0.739], ["Br", "2i", 0.4009, 0.2574, 0.4053], ["Br", "2i", 0.4453, 0.0655, 0.6838]], "relaxed_in": "r²SCAN+rVV10", "starting_structure": "a calculated one from the Materials Project"}, "ground_state": {"method": "r²SCAN+rVV10", "program": "dft", "energy_above_hull_meV_per_atom": 0, "magnetic_order": "ferromagnetic", "kind_of_order_is_decided_in_this_method": false}, "notes_on_the_results": {"notes": ["The parameters are for atoms at rest. Velocities are for the γ ray of 73 keV. The splitting has the sign of eQVzz, for the ground level's tabulated quadrupole moment Q of +751 mb (Stone, IAEA, INDC(NDS)-0833, 2021). A site's number counts its element's sites in the structure's order.", "At Ir1 the calculation gives a contact hyperfine field of −4.2 T, counted as positive along the crystal's net spin moment.", "At Ir2 the calculation gives a contact hyperfine field of −7.6 T, counted as positive along the crystal's net spin moment.", "By Löwdin's projections in the DFT code, Ir1's d orbitals hold 7.94 electrons, and dxy + dx²−y² − (dxz + dyz)/2 − dz² is +0.11, with z along the axis of Vzz; Ir2's d orbitals hold 7.96 electrons, and dxy + dx²−y² − (dxz + dyz)/2 − dz² is −0.03, with z along the axis of Vzz. These counts move charge from anions to cations, so they compare only between sites with like neighbours, and to about 0.03 electron. A positive imbalance makes Vzz more positive, but uneven p orbitals, which aren't counted, often outweigh it.", "The isomer shift is against Ir metal, from the density at the nucleus by a straight line that is fitted to the measured shifts of 7 sites. So few sites make the known error itself unsure, and five of them are complex ions, which we calculated in salts of our own choice.", "The remaining notes are on the crystal's structure and ground state.", "The magnetic order is undecided, since a rougher run with opposed spins, which are slight within the atomic spheres, ended near or below parallel spins and wasn't followed up.", "The ground state's Fermi level lies less than 0.1 eV below a gap of about 0.9 eV, with 1 hole between them for every 31 atoms."]}, "run_times": {"this_property": ["r²SCAN+rVV10 single point with electric field gradients (31 atoms, 120 k-points, spin-polarised): 9.7 min on 16 vCPUs (Intel Xeon).", "r²SCAN+rVV10 single point with electric field gradients on a coarser k-mesh as a check (31 atoms, 80 k-points, spin-polarised): 5.6 min on 16 vCPUs (Intel Xeon).", "r²SCAN+rVV10 single point (31 atoms, 120 k-points, spin-polarised): 6.2 min on 16 vCPUs (AMD EPYC).", "Together these used 5.7 vCPU-hours."]}}